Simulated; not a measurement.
{"formula": "Cs5Am2S4ICl8", "space_group": "Immm", "property": "magnetic ground state among collinear orders", "method": {"name": "r²SCAN+rVV10", "program": "dft", "known_error": "On compounds of Ce, Yb and the actinides in our tests, it told rightly whether a magnet has a net moment or is an antiferromagnet in 29 of 41, and gave moments to 30 of 43 that have no magnetic order."}, "notes": ["The moments are spins alone, and a site's is that within a sphere whose radius is about 0.4 of its atom's shortest bond.", "A label such as Cl1 counts that element's sites, in the structure's order.", "The values with spin–orbit coupling rest on a further run, with no atom moved and the spins started along c. All the others leave it out.", "Nearly all the compounds of Am from which the hull is built are copies of like elements' compounds, so a missing competing phase is likelier than usual.", "A partly filled 5f shell has several states in r²SCAN, and a calculation can end in one that is up to 0.1 eV per atom above the lowest, with another gap and another ranking of the magnetic orders. In our tests against measurement, r²SCAN bound trivalent americium too weakly, by about 0.8 eV for each Am atom, and tetravalent by 0.4. So it can make americium divalent where it really isn't.", "The moments on americium are the spins alone, without the orbital moment. In trivalent americium, the usual kind, the orbital moment cancels the spin, so americium may really have no moment.", "The fillings of the 5f orbitals in these states weren't compared, so some of the difference between them may not be a coupling of the spins.", "r²SCAN puts the filled 5f levels of americium too high and the empty ones too low, so the real gap may be much wider than r²SCAN's, as it was by 1.5 to 2 eV in our tests of three dioxides."], "caution": "Some of these results are doubtful; see the notes after them.", "structure": {"cell": {"a": 7.361, "b": 10.492, "c": 17.371}, "sites": [["Cs", "2a", 0, 0, 0], ["Cs", "8l", 0, 0.2651, 0.3326], ["Am", "4j", 0.5, 0, 0.3862], ["S", "8n", 0.2499, 0.4044, 0], ["I", "2b", 0, 0.5, 0.5], ["Cl", "8l", 0, 0.2432, 0.1335], ["Cl", "8m", 0.2485, 0, 0.2746]], "relaxed_in": "r²SCAN+rVV10", "starting_structure": "a guess, made by putting other elements into another crystal's structure, with its cell estimated from like compounds, by learned potentials and a fit to DFT's volumes"}, "values": {"magnetic_order": "antiferromagnetic", "kind_of_order_is_decided_in_this_method": true, "net_moment_μB_per_formula_unit": 0.0, "site_moments_μB": {"Am": [5.56, -5.56], "S": [0.17, -0.17], "Cl1": [0.06, -0.06]}, "with_spin_orbit": {"sizes_of_spin_moments_μB": {"Am": 5.31, "S": 0.15}}, "without_it_on_the_same_k_points": {"sizes_of_spin_moments_μB": {"Am": 5.56, "S": 0.17}}, "list_of_orders": [{"order": "the ground state's order (spins opposed in none of the Am–Am pairs at 3.95 Å, all at 7.43 Å and half at 7.97 Å)", "energy_meV_per_magnetic_atom": -18.4}, {"order": "parallel spins", "energy_meV_per_magnetic_atom": 0}, {"order": "spins opposed in none of the Am–Am pairs at 3.95 Å, none at 7.43 Å and half at 7.97 Å", "energy_meV_per_magnetic_atom": 0.3}, {"order": "spins opposed in none of the Am–Am pairs at 3.95 Å, none at 7.43 Å and all at 7.97 Å", "energy_meV_per_magnetic_atom": 0.7}, {"order": "spins opposed in all of the Am–Am pairs at 3.95 Å, all at 7.43 Å and half at 7.97 Å", "energy_meV_per_magnetic_atom": 10.9}]}, "ground_state": {"method": "r²SCAN+rVV10", "program": "dft", "energy_above_hull_meV_per_atom": 36}, "notes_on_the_results": {"notes": ["By their coarse meshes of k-points, the list's energies can be several meV off.", "Spins are parallel out to 3.95 Å, and opposed in all of the Am–Am pairs at 7.36 Å and in half at 7.97 Å. The spins form alternating (110) layers, 6.0 Å apart.", "This is the lowest state found from eight collinear starts. The list's distances and energies, per Am, are from rougher runs with fewer k-points, on the structure relaxed from parallel spins. With the two compared states relaxed and with the full k-points, this state lies 21 meV per Am below parallel spins. The list leaves out further states, from +14.8 up.", "The ground state's band edges weren't searched for again with spin–orbit coupling, so its gap with that may be too wide."]}}